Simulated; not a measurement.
{"formula": "CaMgAg2", "space_group": "P4/mmm", "property": "Bader charges", "method": {"name": "r²SCAN, with Bader's analysis of the density", "program": "our DFT code", "known_error": "In our tests on over 100 crystals, our DFT code's and VASP's mean charges of an element differed by 0.01 e in the median, and by about 0.3 e at most, in perchlorates, where our DFT code's match a calculation with all the electrons."}, "notes": ["A Bader charge is not an oxidation state: in a salt it's usually smaller, and in an alloy it also counts how the atoms share the space.", "Our own script averages the atoms' charges, and gives any maximum of the density on a bond between two like atoms of a non-metal or metalloid to those atoms.", "Electrons between the atoms, as in an electride, count as an atom's unless the density has a maximum there."], "structure": {"cell": {"a": 3.508, "c": 6.998}, "sites": [["Ca", "1a", 0, 0, 0], ["Mg", "1b", 0, 0, 0.5], ["Ag", "2h", 0.5, 0.5, 0.2875]], "relaxed_in": "r²SCAN", "starting_structure": "a calculated one from the Alexandria database"}, "values": {"mean_charges_e": {"Ca": 1.33, "Mg": 1.51, "Ag": -1.42}, "mean_basin_volumes_Å3": {"Ca": 14.8, "Mg": 7.0, "Ag": 32.2}}, "ground_state": {"method": "r²SCAN", "program": "our DFT code", "energy_above_hull_meV_per_atom": 32, "magnetic_order": "none"}, "run_times": {"this_property": ["Our DFT code, r²SCAN single point with Bader charges (4 atoms, 2,366 k-points): 15 s on 4 vCPUs (AMD EPYC)."]}}